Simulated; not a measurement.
{"formula": "Bi2SnTe4", "space_group": "R-3m", "property": "large polarons", "method": {"name": "r²SCAN+rVV10, by Fröhlich's model and Feynman's solution of it, from the band masses, the Born charges and the vibrations at Γ, with the response to a field in r²SCAN", "program": "dft", "known_error": "In our tests on six simple semiconductors and halides, the electrons' coupling lay within 20% of the value that follows from measurements in five (listed by Devreese, arXiv:cond-mat/0004497) and was half of it in CuCl (whose measured phonon we took from memory), and holes, edges of d or f bands and compounds of Pb, Bi or Po weren't tested."}, "notes": ["Spin–orbit coupling is left out. Where an edge is made of the levels of Bi or Sn or Te, other than s levels, it can change that carrier's mass severalfold, and the other values change with the mass.", "Masses are in electron masses, at the polar phonons' energy from each band edge, and α is the Fröhlich coupling. The model leaves out short-range forces, which can trap a carrier whatever its α.", "Here k is in the reciprocal vectors of the cell that is given.", "The remaining notes are on the crystal's structure and ground state.", "Without spin–orbit coupling, the gap in r²SCAN+rVV10 of a compound of Pb, Bi or Po can be far wider than the real one, as it is in PbTe and Bi₂Te₃.", "With spin–orbit coupling a gap in r²SCAN+rVV10 is usually too narrow, so it needn't be nearer the real one than the gap without."], "caution": "Some of these results are doubtful; see the notes after them.", "values": {"electron_frohlich_coupling": 0.307, "electron_polaron_binding_meV": 4.5, "electron_polaron_mass_m_e": 0.16, "hole_frohlich_coupling": null, "hole_polaron_binding_meV": null, "hole_polaron_mass_m_e": null, "mean_longitudinal_polar_phonon_meV": 15}, "structure": {"cell": {"a": 4.416, "c": 42.382}, "sites": [["Bi", "6c", 0, 0, 0.4253], ["Sn", "3a", 0, 0, 0], ["Te", "6c", 0, 0, 0.132], ["Te", "6c", 0, 0, 0.2897]], "relaxed_in": "r²SCAN+rVV10", "starting_structure": "a calculated one from the Materials Project"}, "ground_state": {"method": "r²SCAN+rVV10", "program": "dft", "energy_above_hull_meV_per_atom": 0, "magnetic_order": "none"}, "notes_on_the_results": {"notes": ["ε∞ is 29.14 and ε₀ is 121, and 1/ε∞ − 1/ε₀, as a mean over directions, is 0.0249. The longitudinal polar modes that screen most lie between 11 and 17 meV.", "Electrons, at the zone-boundary point k = (0, 0, 1.5): the conductivity mass is 0.15, and α uses ⟨√m⟩² = 0.16. Summed over the polar modes, α is 0.31, and with a mean phonon of 15 meV the length √(ħ/2mω) is 40.0 Å. The polaron is bound by 4.5 meV, and its mass is 0.16. With the band's anisotropy, the coupling is taken to add to the polaron's mass as α = 0.35 would in a round band. By direction and band, the masses run from about 0.11 to 0.46 or more, so one mass stands for them only roughly.", "Holes, at a point near k = (0.16, 0, 0.73): the conductivity mass is 0.17, and α uses ⟨√m⟩² = 0.18. Summed over the polar modes, α is 0.32, and with a mean phonon of 15 meV the length √(ħ/2mω) is 38.1 Å. The polaron is bound by 4.8 meV, and its mass is 0.18. None of these numbers for the holes counts as a value, since in r²SCAN+rVV10 another valley at the zone-boundary point k = (0, 0, 1.5), or a flat stretch of the band, lies within 0.05 eV of their edge, and the model leaves that out.", "With so narrow a calculated gap, ε∞ and a light band's mass can be far off, and the polarons' values with them.", "Spin–orbit coupling closes the gap in r²SCAN+rVV10, so these values, which leave it out, may be far off.", "The remaining notes are on the crystal's structure and ground state.", "Learned potentials relaxed some other structures of this formula and put them higher, and DFT didn't calculate them, so one may still be lower."]}, "run_times": {"this_property": ["r²SCAN+rVV10 finite-difference Γ-point phonons with their ground state (7 atoms, 169 k-points): 28 s on 16 vCPUs (AMD EPYC).", "r²SCAN DFPT permittivity and Born charges with their ground state (7 atoms, 169 k-points, 289-point k-mesh for the density and further k-points of its own for the field's response): 11 min on 4 vCPUs (Intel Xeon Platinum 8488C).", "r²SCAN+rVV10 single point with band energies, 5 runs (7 atoms, 98 k-points): from 11 s (bands at 5 k-points) to 22 s (bands at 56 k-points) on 4 vCPUs (Intel Xeon), summing to 73 s.", "r²SCAN+rVV10 single point with band energies (7 atoms, 98 k-points, bands at 197 k-points): 8 s on 16 vCPUs (AMD EPYC).", "Together these used 60 vCPU-minutes."]}}